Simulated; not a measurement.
{"material": "amorphous Ge₁₄Te₈₆", "family": "infrared chalcogenide glasses", "design": {"base": "Te", "second": "Ge", "second_percent": 14, "third": null, "third_percent": 0, "fourth": null, "fourth_percent": 0}, "nominal_atomic_percent": {"Ge": 14.0, "Te": 86.0}, "method": "One cell of this glass, which learned potentials quenched from the melt and DFT then relaxed. One cell's values scatter about the glass's. The melts were cooled under a load, which was chosen to bring six trial glasses near their measured densities. So fast a quench leaves more disorder than a real glass has, and the composition may really crystallise or unmix. VASP then calculated the cells in r²SCAN+rVV10 at one k-point, without spin. A cell counts as relaxed if no force is over 0.15 eV/Å. A learned potential proposes how the ions follow a strain or a field, and directions in which it slides are pinned. That can leave one cell's modulus a fifth too high. The moduli are Voigt's averages, an upper bound. Neighbours are counted within 0.4 Å of the sum of their covalent radii but not across four-membered rings, and their means are over the atoms. The mean bond length averages each kind of bond's median. The formation energy is from the elements' crystals and molecules, whose runs had their own cutoff and k-meshes, with no correction. The electrons' responses are plain r²SCAN's. The spectrum is of independent electrons on a finer mesh, with the empty bands raised by HSE06's shift. Tauc's line is fitted where α is 100,000 to 400,000 per cm. The index is at 1550 nm, from that spectrum alone. The index leaves out the defects' absorption, below the Tauc gap or under 0.25 eV in r²SCAN. A nearly gapless cell's index can be a fifth from the others'.", "check_against_measurements": {"summary": "Against measurements on chalcogenide films and glasses, this method's mean error, and its root-mean-square error in a change, were: density 3% low and 4% (32 cases, and 1 with no value); Young's modulus 14% low and 20% (32 cases); index 7% high and 11% (18 cases); dielectric constant κ 4% high and 24% (8 cases, and 2 with no value); Tauc gap 22% low and 29% (27 cases). Over amorphous materials of all sorts, they were 1% high and 2% for 50 bond lengths, and 1% high and 13% for 53 coordination numbers. Between like materials the Tauc gap did no better than predicting no change. There were too few cases to judge dielectric constant κ. No formation energy or thermal conductivity was compared.", "properties": {"density": {"bar": "met", "least_change_taken_as_resolved": "10%"}, "Young's modulus": {"bar": "missed, with an error in a change of 20%, against a bar of 13% and 44% for predicting no change", "least_change_taken_as_resolved": "22%"}, "refractive index": {"bar": "missed, with an error in a change of 11%, against a bar of 3.5% and 22% for predicting no change", "least_change_taken_as_resolved": "13%"}, "mean bond length": {"bar": "missed, with an error in a change of 2.7% among films, against a bar of 2% and 22% for predicting no change", "least_change_taken_as_resolved": "4%"}, "mean coordination number": {"bar": "missed, with an error in a change of 13% (15% among films), against a bar of 10% and 69% for predicting no change", "least_change_taken_as_resolved": "17%"}}, "failed": {"Tauc gap, between like materials": "an error in a change of 29%, against a bar of 9% and 24% for predicting no change"}}, "atoms_in_the_cell": {"Ge": 14, "Te": 86}, "density_g_per_cm3": 5.53, "youngs_modulus_gpa": 19.433, "mean_coordination": 2.52, "mean_bond_length_angstrom": 2.757, "formation_energy_ev_per_atom": 0.093, "refractive_index": 4.763, "tauc_gap_ev": 0.616, "bulk_modulus_gpa": 15.713, "shear_modulus_gpa": 7.509, "hse06_gap_between_levels_at_gamma_ev": 0.792, "failures": ["It gave no response to a field. The electrons didn't reach self-consistency."], "structure_from_the_learned_potential": {"cubic_cell_side_angstrom": 15.146, "positions_angstrom": {"Ge": [[4.317, 11.369, 7.848], [1.767, 10.778, 5.222], [0.279, 3.342, 5.963], [9.559, 10.692, 4.138], [0.297, 12.328, 2.091], [11.704, 3.804, 1.201], [1.807, 6.953, 5.368], [1.409, 0.848, 1.157], [8.047, 10.647, 7.873], [7.875, 8.363, 6.845], [13.188, 7.076, 5.965], [14.052, 3.119, 2.018], [11.722, 3.488, 6.262], [9.169, 1.006, 2.136]], "Te": [[14.772, 6.303, 4.067], [10.796, 14.827, 3.688], [3.811, 4.874, 0.225], [9.07, 10.381, 10.284], [4.895, 9.313, 9.35], [7.651, 8.871, 4.284], [6.827, 14.182, 5.912], [3.333, 10.41, 14.677], [13.792, 1.158, 13.251], [4.411, 10.984, 5.238], [1.452, 6.207, 0.926], [12.103, 6.333, 0.721], [4.94, 3.332, 11.471], [12.104, 4.897, 12.014], [2.425, 1.575, 13.894], [2.201, 12.511, 8.753], [10.567, 10.725, 13.804], [13.784, 0.808, 9.269], [6.883, 14.954, 2.753], [8.053, 4.359, 11.612], [4.555, 4.962, 3.456], [11.048, 5.796, 5.191], [1.172, 1.166, 7.352], [4.304, 14.697, 9.632], [13.902, 0.585, 0.883], [2.464, 13.68, 1.633], [6.706, 5.691, 9.456], [11.704, 9.631, 3.079], [0.755, 13.097, 5.979], [9.964, 13.983, 9.541], [6.739, 5.186, 5.29], [13.72, 6.693, 8.506], [11.052, 8.536, 9.739], [5.4, 7.497, 7.195], [6.398, 12.934, 8.493], [7.522, 10.001, 0.727], [2.531, 6.735, 9.676], [12.469, 9.004, 12.758], [5.13, 2.0, 2.37], [1.028, 9.957, 2.87], [13.713, 11.959, 0.199], [3.626, 12.206, 12.567], [14.733, 6.923, 12.277], [1.464, 2.54, 3.104], [3.67, 7.606, 3.603], [14.001, 13.436, 3.907], [2.76, 2.411, 9.56], [3.867, 1.857, 5.501], [9.597, 2.615, 7.498], [0.8, 14.542, 12.734], [11.269, 13.153, 12.565], [7.739, 5.555, 0.99], [6.575, 2.477, 6.175], [13.795, 13.192, 9.062], [10.118, 0.209, 15.029], [14.953, 4.358, 14.83], [14.632, 9.421, 14.591], [9.026, 12.552, 2.38], [1.073, 4.479, 10.686], [12.713, 9.615, 5.872], [5.892, 7.509, 12.632], [13.624, 3.861, 8.072], [13.393, 9.76, 8.776], [6.27, 2.269, 14.93], [4.143, 14.17, 5.226], [3.655, 5.735, 12.629], [1.497, 8.742, 11.387], [9.814, 6.371, 12.327], [7.705, 13.462, 13.57], [9.992, 14.976, 6.928], [9.439, 3.555, 2.653], [10.109, 11.703, 6.531], [9.826, 7.396, 1.932], [1.405, 8.944, 7.027], [5.931, 7.668, 0.3], [11.114, 2.862, 13.842], [8.147, 0.903, 12.375], [2.453, 4.881, 6.788], [5.165, 11.449, 1.285], [13.883, 12.482, 11.742], [6.64, 1.278, 10.004], [11.237, 0.971, 10.679], [12.767, 1.752, 4.639], [8.938, 5.981, 7.723], [4.782, 0.055, 14.076], [6.281, 11.637, 12.008]]}}, "structure_relaxed_by_dft": {"cubic_cell_side_angstrom": 15.326, "positions_angstrom": {"Ge": [[4.389, 11.522, 8.154], [1.747, 10.975, 5.328], [0.293, 3.574, 5.868], [9.564, 10.657, 4.188], [0.512, 12.586, 2.08], [11.752, 3.808, 1.256], [1.661, 7.111, 5.328], [1.519, 0.96, 0.985], [8.169, 10.864, 8.011], [7.81, 8.567, 7.037], [13.199, 6.991, 5.947], [14.19, 2.991, 1.447], [11.611, 3.402, 6.138], [9.316, 0.934, 2.329]], "Te": [[14.858, 6.449, 3.988], [10.678, 15.075, 4.228], [3.814, 4.463, 0.091], [9.317, 10.589, 10.384], [4.967, 9.464, 9.659], [7.652, 8.845, 4.45], [6.821, 14.402, 6.078], [3.619, 10.555, 14.739], [14.333, 0.689, 12.802], [4.444, 11.162, 5.492], [1.619, 5.992, 0.843], [12.056, 6.332, 0.583], [5.081, 3.638, 11.477], [12.344, 4.783, 12.143], [2.618, 1.782, 13.975], [2.303, 12.825, 8.929], [10.363, 11.144, 13.907], [14.257, 0.553, 9.768], [6.908, 15.281, 2.87], [8.944, 4.178, 10.85], [4.77, 5.263, 3.406], [11.171, 5.685, 4.952], [1.418, 1.44, 7.197], [4.274, 14.832, 9.834], [14.294, 0.486, 0.436], [2.646, 14.036, 1.67], [6.791, 5.641, 9.592], [11.762, 9.556, 3.281], [0.72, 13.31, 5.94], [10.319, 14.216, 10.103], [6.566, 5.185, 5.536], [13.733, 6.514, 8.469], [11.309, 8.594, 10.32], [5.364, 7.649, 7.514], [6.458, 13.174, 8.695], [7.636, 10.062, 0.95], [2.57, 7.028, 10.063], [12.17, 9.128, 13.098], [5.333, 2.192, 2.239], [1.3, 10.219, 2.87], [14.156, 12.061, 0.159], [4.08, 12.3, 12.568], [14.319, 7.06, 12.155], [0.952, 2.523, 3.059], [3.636, 7.765, 3.703], [14.175, 13.393, 3.865], [2.951, 2.817, 9.729], [3.595, 1.782, 5.386], [9.418, 2.596, 7.356], [1.452, 14.747, 12.861], [11.731, 13.386, 12.905], [7.703, 5.712, 0.865], [6.081, 2.521, 6.422], [13.832, 13.177, 9.284], [10.601, 0.091, 0.219], [14.943, 4.663, 14.819], [14.962, 9.431, 15.121], [8.804, 12.384, 2.419], [1.162, 4.706, 10.81], [12.519, 9.482, 6.093], [6.225, 7.331, 12.639], [13.626, 3.701, 7.832], [13.617, 9.513, 8.964], [6.587, 2.29, 14.969], [4.154, 14.095, 5.353], [3.683, 6.043, 12.545], [0.943, 9.263, 12.702], [9.943, 6.05, 12.63], [7.812, 14.146, 13.788], [9.873, 15.146, 7.392], [9.498, 3.51, 2.646], [10.104, 11.865, 6.473], [9.818, 7.378, 1.871], [1.284, 9.076, 7.059], [5.926, 7.751, 0.087], [11.37, 2.538, 14.25], [8.364, 1.553, 12.377], [2.232, 5.143, 6.867], [5.329, 11.666, 1.263], [14.038, 12.196, 11.808], [6.669, 1.378, 10.136], [11.549, 1.27, 10.569], [12.72, 1.525, 4.648], [9.13, 6.575, 8.089], [5.134, 0.059, 14.068], [6.786, 11.931, 12.342]]}}, "run_times": ["melt and quench on a learned NEP in LAMMPS, and an anneal on PET-MAD-S 1.6, 6 runs (100 atoms): 632 to 961 s each on 4 vCPUs (AMD EPYC, Intel Xeon).", "r²SCAN+rVV10 relaxation in VASP, 6 runs (100 atoms): 755 to 2,289 s each on 16 vCPUs (AMD EPYC, Intel Xeon).", "a step, with no result, 4 runs: 75 to 12,120 s each on 16 vCPUs (AMD EPYC, Intel Xeon).", "r²SCAN+rVV10 elastic constants in VASP, 6 runs (100 atoms): 879 to 3,059 s each on 16 vCPUs (AMD EPYC, Intel Xeon).", "HSE06 levels in VASP, 4 runs (100 atoms): 199 to 289 s each on 16 vCPUs (AMD EPYC).", "r²SCAN optical spectrum in VASP, 4 runs (100 atoms): 688 to 1,380 s each on 16 vCPUs (AMD EPYC)."]}